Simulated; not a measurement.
{"formula": "IrSbP", "space_group": "P2_1/c", "property": "lattice thermal conductivity", "of": {"temperature_K": 300}, "method": {"name": "the phonons' Boltzmann equation with three-phonon, four-phonon and isotope scattering, and wave-like tunnelling between branches, on forces from r²SCAN", "program": "The DFT code, phono3py 4.13 and FourPhonon 1.3, with our own scripts for the force constants", "known_error": "In our test of r²SCAN near 300 K on 44 crystals that are bonded in three dimensions, it lay typically 13% above single crystals' measured values and 50% above polycrystals', and one in ten was off by a factor of 2."}, "notes": ["Sb and P are ordered here on sites with like surroundings, over which a real sample may mix them at random. The conductivity is the ordered model's. Scattering by disorder is left out, so the disordered alloy's may be several times lower, above all where it mixes unlike masses.", "The conductivity is a mean over directions, for the perfect lattice as it is at 0 K, whether or not that survives to this temperature.", "The force constants were fitted to the forces in 118 randomly displaced supercells, with Born charges found by perturbation theory with r²SCAN.", "The strongest bonds set the cubic forces' share, which says little of a loosely held atom.", "The carriers' medians are weighted by the heat that each mode carries, and that of the free path needn't be the product of the other two. These medians follow whichever modes still carry the heat, so more scattering can raise them.", "Branches are counted from the lowest at each wavevector.", "The phonons' mesh has 729 wavevectors, and a listed mode's share of the heat is that of all its equivalent wavevectors together. The modes nearest Γ also stand for the longer waves that the mesh misses, so their shares, and those of the lowest frequencies, depend on the mesh.", "The grains' walls are taken to scatter every phonon. The values by axis within one grain include tunnelling.", "Wavevectors q are in the reciprocal axes of the conventional cell.", "The values leave out spin–orbit coupling."], "caution": "The crystal's structure or ground state is in some doubt; see the notes after the results.", "values": {"conductivity_W_per_m_K": 34, "conductivity_by_axis_W_per_m_K": {"a": 32, "b": 35, "c": 36}, "principal_conductivities_W_per_m_K": [32, 35, 36], "isotopically_pure_conductivity_W_per_m_K": 35, "conductivity_in_100_nm_grains_W_per_m_K": 13, "conductivity_by_axis_within_one_100_nm_grain_W_per_m_K": {"a": 12, "b": 14, "c": 13}, "frequency_below_which_heat_is_carried_in_100_nm_grains_cm-1": {"50%": 94, "90%": 150}, "percent_of_heat_by_the_lowest_three_branches_in_100_nm_grains": 59, "lattice_thermal_diffusivity_mm2_per_s": 17, "isochoric_heat_capacity_MJ_per_m3_K": 1.99, "heat_carriers": {"median_free_path_nm": 180, "median_speed_km_per_s": 2.8, "median_lifetime_ps": 59, "percent_of_heat_capacity_that_carries_half_the_heat": 2.3}, "frequency_below_which_heat_is_carried_cm-1": {"50%": 74, "90%": 128}, "percent_of_heat_by_frequency_cm-1": {"0 to 20": 5, "20 to 40": 13, "40 to 60": 15, "60 to 80": 24, "80 to 100": 19, "100 to 120": 10, "120 to 140": 8, "140 to 160": 3, "over 160": 3}, "percent_of_heat_by_branch": {"1": 31, "2": 23, "3": 23, "4": 4, "5": 4, "6": 3, "7 to 36": 12}, "modes_that_carry_the_most_heat": [{"branch": 3, "at": "q = (1/9, 0, −1/9)", "equivalent_wavevectors": 2, "frequency_cm-1": 37, "speed_km_per_s": 5.1, "lifetime_ps": 270, "percent_of_heat": 2.0}, {"branch": 1, "at": "q = (0, 1/9, 0)", "equivalent_wavevectors": 2, "frequency_cm-1": 17, "speed_km_per_s": 2.8, "lifetime_ps": 580, "percent_of_heat": 1.2}, {"branch": 1, "at": "q = (1/9, 0, 0)", "equivalent_wavevectors": 2, "frequency_cm-1": 18, "speed_km_per_s": 2.8, "lifetime_ps": 550, "percent_of_heat": 1.2}, {"branch": 3, "at": "q = (0, 1/9, 1/9)", "equivalent_wavevectors": 4, "frequency_cm-1": 48, "speed_km_per_s": 5.3, "lifetime_ps": 90, "percent_of_heat": 1.2}, {"branch": 1, "at": "q = (0, 0, 1/9)", "equivalent_wavevectors": 2, "frequency_cm-1": 19, "speed_km_per_s": 3.1, "lifetime_ps": 440, "percent_of_heat": 1.2}, {"branch": 3, "at": "q = (0, 0, 1/9)", "equivalent_wavevectors": 2, "frequency_cm-1": 36, "speed_km_per_s": 5.5, "lifetime_ps": 140, "percent_of_heat": 1.1}, {"branch": 3, "at": "q = (1/9, 1/9, 0)", "equivalent_wavevectors": 4, "frequency_cm-1": 47, "speed_km_per_s": 5.2, "lifetime_ps": 87, "percent_of_heat": 1.1}, {"branch": 3, "at": "q = (1/9, 1/9, −1/9)", "equivalent_wavevectors": 4, "frequency_cm-1": 53, "speed_km_per_s": 5.4, "lifetime_ps": 67, "percent_of_heat": 0.9}], "heat_capacity_weighted_anharmonic_linewidth_percent_of_frequency": 0.35, "cubic_forces_at_classical_thermal_displacements_percent_of_harmonic": 12, "four_phonon_percent_of_heat_carrying_phonons_scattering": 3, "tunnelling_percent_of_conductivity": 0}, "structure": {"cell": {"a": 6.246, "b": 6.19, "c": 6.265, "beta": 112.44}, "sites": [["Ir", "4e", 0.2058, 0.0168, 0.2018], ["Sb", "4e", 0.3434, 0.623, 0.1372], ["P", "4e", 0.1487, 0.136, 0.8254]], "relaxed_in": "r²SCAN", "starting_structure": "a calculated one from the Alexandria database"}, "ground_state": {"method": "r²SCAN", "program": "dft", "energy_above_hull_meV_per_atom": 0, "magnetic_order": "none"}, "notes_on_the_results": {"notes": ["The direction of the lowest principal value lies 4° from the normal to b and c.", "The conductivity would be 3% higher without four-phonon scattering, and unchanged in the relaxation-time approximation.", "Our own correction for the longest sound waves, which phono3py's mesh samples poorly, gives 8% of the conductivity.", "By the fitted force constants, the lowest optical mode at Γ is 101 cm⁻¹, with 55% of its kinetic energy on Sb and 39% on Ir; and the lowest mode of the waves that double the cell, at q = (1/2, 0, 0), is 63 cm⁻¹, moving the atoms mostly along c, with 59% of its kinetic energy on Ir and 31% on Sb. A mode can be low because its atoms are heavy, so these shares needn't show which atom is held most loosely.", "A separate calculation of its harmonic spectrum, by frozen waves, found no imaginary mode at its own wavevectors.", "The remaining notes are on the crystal's structure and ground state.", "Without spin–orbit coupling, a narrow gap in r²SCAN of a compound of Sb, Te, Hg or Tl can be too wide as well as too narrow."]}, "run_times": {"this_property": ["Drawing of randomly displaced supercells: 1 s on 4 vCPUs (AMD EPYC).", "r²SCAN single point, 98 runs: from 8 s (48 atoms, 9 k-points) to 33 s (60 atoms, 12 k-points) on 16 vCPUs (AMD EPYC), summing to 24 min.", "r²SCAN single point, 24 runs: from 18 s (36 atoms, 9 k-points) to 26 s (48 atoms, 6 k-points) on 4 vCPUs (AMD EPYC), summing to 8.5 min.", "r²SCAN DFPT permittivity and Born charges with their ground state (12 atoms, 5×5×5 k-mesh, further k-points of its own for the field's response): 1.8 min on 16 vCPUs (AMD EPYC).", "phono3py and FourPhonon, phonon Boltzmann transport with three-phonon scattering and randomly sampled four-phonon processes, after a fit of force constants to given forces (12 atoms, 729 three-phonon q-points): 6.8 min on 16 vCPUs (AMD EPYC).", "Together these used 9.4 vCPU-hours."]}}